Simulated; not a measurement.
{"series": "Wet etching by H₂O₂, as an oxidant, with 4 further water molecules: Si(SiH₃)–SiH₃, with OH or F on the centre", "what_changes": "the number of F groups on the centre", "about": "These values are gathered from the members' own records, and the series may have further members that aren't given here. A pair of members is compared in the methods that have both. The methods disagree on it if two put it in opposite orders, each by more than any stated margin, and it's otherwise too close to tell if one is within that margin. Signs are counted likewise. A percentage is null where the mean size is within the margin. Agreement between methods doesn't show that they're right.", "quantities": [{"quantity": "the free-energy barrier at 25 °C, in kJ/mol, as the largest rise from the separate reactants, their complex or an intermediate", "methods_and_checks": ["Each cluster is a free molecule, whose name gives the bond that breaks after a dash, or as atoms 1 and 2 of its SMILES, and one step's rate isn't a film's etch rate. The functionals' values are def2-TZVPD single points by PySCF 2.15.1, in SMD water unless another continuum is named, on B3LYP-D4's structures, which a learned potential proposed, and with B3LYP-D4's vibrations. Any CCSD(T) is Psi4 1.11's DLPNO, with MP2's correction to the basis limit and ωB97M-V's solvation. The separate reactants are the cluster alone, and the etchant with its waters, each at 1 mol/L but for water, which is pure. Every method's barrier is along the path whose top is the lowest found by ωB97M-V, though it may start from a minimum beside that path, and every method's highest free energy is on that same path, which needn't be the lowest by the other methods. These calculations missed their check against measurements. ωB97M-V's barriers are 13 kJ/mol (17%) off on average for molecules in water, and order 49 of 53 clearly different pairs rightly, but its differences are about as far off as the measured ones are large. Against films' etch rates it's 27 kJ/mol (30%) off for Si, Ge and their compounds, and 44 (54%) too low for metals' oxides. It orders only 24 of 35 clear pairs of films rightly, and wrongly makes nitride faster than silica in dilute HF, and Ge slower than Si in H₂O₂.", "In our oxidations by peroxides, ωB97M-V is on average 14 kJ/mol (about 12% of the barrier) above CCSD(T) at 100 highest saddles whose O–O is over 1.7 Å, by up to 49, but on average level with it at 292 shorter ones. So a barrier with a long O–O is probably too high, and its choice between two mechanisms with unlike O–O lengths is unreliable.", "The products' complex is the lowest oxidised form that was found, which may lie further steps beyond the last saddle."], "members": [{"member": "Si(SiH₃)(OH)₂–SiH₃", "note": "Oxidation in several steps.", "ωB97M-V": 89.3, "PBE0-D3(BJ)": 75.5, "r²SCAN-D4": 58.9, "LC-ωPBE-D3(BJ)": 108.8, "ωB97M-V in C-PCM": 94.7}, {"member": "Si(SiH₃)F₂–SiH₃", "note": "Oxidation in several steps.", "ωB97M-V": 58.9, "PBE0-D3(BJ)": 45.7, "r²SCAN-D4": 24.3, "LC-ωPBE-D3(BJ)": 73.7, "ωB97M-V in C-PCM": 66.4}], "agreement": {"margin": 4.0, "all methods": {"on_each_member's_sign": {"agree": 2, "disagree": 0}, "on_each_pair's_order": {"agree": 1, "disagree": 0}}, "PBE0-D3(BJ) against ωB97M-V": {"on_each_member's_sign": {"agree": 2, "disagree": 0}, "on_each_pair's_order": {"agree": 1, "disagree": 0}, "mean_difference": -13.5, "mean_absolute_difference_as_percent_of_the_mean_size": 18.2, "mean_absolute_difference_in_changes_between_members_as_percent_of_their_mean_size": 2.0}, "r²SCAN-D4 against ωB97M-V": {"on_each_member's_sign": {"agree": 2, "disagree": 0}, "on_each_pair's_order": {"agree": 1, "disagree": 0}, "mean_difference": -32.5, "mean_absolute_difference_as_percent_of_the_mean_size": 43.9, "mean_absolute_difference_in_changes_between_members_as_percent_of_their_mean_size": 13.8}, "LC-ωPBE-D3(BJ) against ωB97M-V": {"on_each_member's_sign": {"agree": 2, "disagree": 0}, "on_each_pair's_order": {"agree": 1, "disagree": 0}, "mean_difference": 17.2, "mean_absolute_difference_as_percent_of_the_mean_size": 23.1, "mean_absolute_difference_in_changes_between_members_as_percent_of_their_mean_size": 15.5}, "ωB97M-V in C-PCM against ωB97M-V": {"on_each_member's_sign": {"agree": 2, "disagree": 0}, "on_each_pair's_order": {"agree": 1, "disagree": 0}, "mean_difference": 6.45, "mean_absolute_difference_as_percent_of_the_mean_size": 8.7, "mean_absolute_difference_in_changes_between_members_as_percent_of_their_mean_size": 6.9}}}, {"quantity": "the path's highest free energy above the separate reactants at 25 °C, in kJ/mol", "methods_and_checks": ["Each cluster is a free molecule, whose name gives the bond that breaks after a dash, or as atoms 1 and 2 of its SMILES, and one step's rate isn't a film's etch rate. The functionals' values are def2-TZVPD single points by PySCF 2.15.1, in SMD water unless another continuum is named, on B3LYP-D4's structures, which a learned potential proposed, and with B3LYP-D4's vibrations. Any CCSD(T) is Psi4 1.11's DLPNO, with MP2's correction to the basis limit and ωB97M-V's solvation. The separate reactants are the cluster alone, and the etchant with its waters, each at 1 mol/L but for water, which is pure. Every method's barrier is along the path whose top is the lowest found by ωB97M-V, though it may start from a minimum beside that path, and every method's highest free energy is on that same path, which needn't be the lowest by the other methods. These calculations missed their check against measurements. ωB97M-V's barriers are 13 kJ/mol (17%) off on average for molecules in water, and order 49 of 53 clearly different pairs rightly, but its differences are about as far off as the measured ones are large. Against films' etch rates it's 27 kJ/mol (30%) off for Si, Ge and their compounds, and 44 (54%) too low for metals' oxides. It orders only 24 of 35 clear pairs of films rightly, and wrongly makes nitride faster than silica in dilute HF, and Ge slower than Si in H₂O₂.", "In our oxidations by peroxides, ωB97M-V is on average 14 kJ/mol (about 12% of the barrier) above CCSD(T) at 100 highest saddles whose O–O is over 1.7 Å, by up to 49, but on average level with it at 292 shorter ones. So a barrier with a long O–O is probably too high, and its choice between two mechanisms with unlike O–O lengths is unreliable.", "The products' complex is the lowest oxidised form that was found, which may lie further steps beyond the last saddle."], "members": [{"member": "Si(SiH₃)(OH)₂–SiH₃", "ωB97M-V": 89.3, "PBE0-D3(BJ)": 75.5, "r²SCAN-D4": 58.9, "LC-ωPBE-D3(BJ)": 108.8, "ωB97M-V in C-PCM": 94.7}, {"member": "Si(SiH₃)F₂–SiH₃", "ωB97M-V": 58.9, "PBE0-D3(BJ)": 45.7, "r²SCAN-D4": 24.3, "LC-ωPBE-D3(BJ)": 73.7, "ωB97M-V in C-PCM": 66.4}], "agreement": {"margin": 4.0, "all methods": {"on_each_member's_sign": {"agree": 2, "disagree": 0}, "on_each_pair's_order": {"agree": 1, "disagree": 0}}, "PBE0-D3(BJ) against ωB97M-V": {"on_each_member's_sign": {"agree": 2, "disagree": 0}, "on_each_pair's_order": {"agree": 1, "disagree": 0}, "mean_difference": -13.5, "mean_absolute_difference_as_percent_of_the_mean_size": 18.2, "mean_absolute_difference_in_changes_between_members_as_percent_of_their_mean_size": 2.0}, "r²SCAN-D4 against ωB97M-V": {"on_each_member's_sign": {"agree": 2, "disagree": 0}, "on_each_pair's_order": {"agree": 1, "disagree": 0}, "mean_difference": -32.5, "mean_absolute_difference_as_percent_of_the_mean_size": 43.9, "mean_absolute_difference_in_changes_between_members_as_percent_of_their_mean_size": 13.8}, "LC-ωPBE-D3(BJ) against ωB97M-V": {"on_each_member's_sign": {"agree": 2, "disagree": 0}, "on_each_pair's_order": {"agree": 1, "disagree": 0}, "mean_difference": 17.2, "mean_absolute_difference_as_percent_of_the_mean_size": 23.1, "mean_absolute_difference_in_changes_between_members_as_percent_of_their_mean_size": 15.5}, "ωB97M-V in C-PCM against ωB97M-V": {"on_each_member's_sign": {"agree": 2, "disagree": 0}, "on_each_pair's_order": {"agree": 1, "disagree": 0}, "mean_difference": 6.45, "mean_absolute_difference_as_percent_of_the_mean_size": 8.7, "mean_absolute_difference_in_changes_between_members_as_percent_of_their_mean_size": 6.9}}}, {"quantity": "the free energy of the whole reaction with the neutral reagent, between separate molecules with no explicit water at 25 °C, in kJ/mol", "methods_and_checks": ["Each cluster is a free molecule, whose name gives the bond that breaks after a dash, or as atoms 1 and 2 of its SMILES, and one step's rate isn't a film's etch rate. The functionals' values are def2-TZVPD single points by PySCF 2.15.1, in SMD water unless another continuum is named, on B3LYP-D4's structures, which a learned potential proposed, and with B3LYP-D4's vibrations. Any CCSD(T) is Psi4 1.11's DLPNO, with MP2's correction to the basis limit and ωB97M-V's solvation. The separate reactants are the cluster alone, and the etchant with its waters, each at 1 mol/L but for water, which is pure.", "Against eight measured equilibria, ωB97M-V's net reactions are 28 kJ/mol (109%) too favourable for the four in which HF replaces a borate's OH, and 6 (47%) off on average for the rest."], "members": [{"member": "Si(SiH₃)(OH)₂–SiH₃", "ωB97M-V": -546.1, "PBE0-D3(BJ)": -519.1, "r²SCAN-D4": -534.9, "LC-ωPBE-D3(BJ)": -534.3, "CCSD(T)": -556.0, "ωB97M-V in C-PCM": -548.6}, {"member": "Si(SiH₃)F₂–SiH₃", "ωB97M-V": -549.8, "PBE0-D3(BJ)": -523.6, "r²SCAN-D4": -539.0, "LC-ωPBE-D3(BJ)": -538.9, "CCSD(T)": -560.7, "ωB97M-V in C-PCM": -552.3}], "agreement": {"margin": 4.0, "all methods": {"on_each_member's_sign": {"agree": 2, "disagree": 0}, "on_each_pair's_order": {"agree": 0, "disagree": 0, "too_close_to_tell": 1}}, "PBE0-D3(BJ) against ωB97M-V": {"on_each_member's_sign": {"agree": 2, "disagree": 0}, "on_each_pair's_order": {"agree": 0, "disagree": 0, "too_close_to_tell": 1}, "mean_difference": 26.6, "mean_absolute_difference_as_percent_of_the_mean_size": 4.9, "mean_absolute_difference_in_changes_between_members_as_percent_of_their_mean_size": null}, "r²SCAN-D4 against ωB97M-V": {"on_each_member's_sign": {"agree": 2, "disagree": 0}, "on_each_pair's_order": {"agree": 0, "disagree": 0, "too_close_to_tell": 1}, "mean_difference": 11.0, "mean_absolute_difference_as_percent_of_the_mean_size": 2.0, "mean_absolute_difference_in_changes_between_members_as_percent_of_their_mean_size": null}, "LC-ωPBE-D3(BJ) against ωB97M-V": {"on_each_member's_sign": {"agree": 2, "disagree": 0}, "on_each_pair's_order": {"agree": 0, "disagree": 0, "too_close_to_tell": 1}, "mean_difference": 11.4, "mean_absolute_difference_as_percent_of_the_mean_size": 2.1, "mean_absolute_difference_in_changes_between_members_as_percent_of_their_mean_size": null}, "CCSD(T) against ωB97M-V": {"on_each_member's_sign": {"agree": 2, "disagree": 0}, "on_each_pair's_order": {"agree": 0, "disagree": 0, "too_close_to_tell": 1}, "mean_difference": -10.4, "mean_absolute_difference_as_percent_of_the_mean_size": 1.9, "mean_absolute_difference_in_changes_between_members_as_percent_of_their_mean_size": null}, "ωB97M-V in C-PCM against ωB97M-V": {"on_each_member's_sign": {"agree": 2, "disagree": 0}, "on_each_pair's_order": {"agree": 0, "disagree": 0, "too_close_to_tell": 1}, "mean_difference": -2.5, "mean_absolute_difference_as_percent_of_the_mean_size": 0.5, "mean_absolute_difference_in_changes_between_members_as_percent_of_their_mean_size": null}}}]}